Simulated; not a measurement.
{"step": "CH2C(CH2)NC* → CH2CCH2* + CN*", "covered_by": "SiCl*, 9 in the cell, or 8.6 a nm²", "face": "δ-Ni₂Si(100)", "about": "Part of a network of reactions for the thermal atomic layer deposition of Ni2Si on itself. The slab was cut from the crystal at rev-vdW-DF2's lattice (a = 5.016, b = 3.715, c = 7.040 Å), and is 6.9 Å thick, with its lowest 44% of atoms held and Ni outermost. In rev-vdW-DF2 it had the lowest surface energy, by only 1 to 3%, of 57 endings of 9 low-index faces that aren't polar, each in its smallest cell, at chemical potentials midway between those of the film's equilibria with its two neighbouring solids. In rev-vdW-DF2's tests of this slab with Cl, CO and an adatom, a finer k-mesh than the energies' moved an energy of adsorption by up to 0.007 eV (0.5%), a wider cell (where the site was the same) by 0.009 eV (0.7%), and more held layers by 0.07 eV (5.0%), where the percentages are of those energies' mean size. The film is taken to be this form of the crystal, though it may grow in another, or be amorphous.", "method": "Plane-wave PAW DFT in our DFT code. rev-vdW-DF2 made the structures and vibrations, from starts that learned potentials proposed, and r²SCAN+rVV10, optB88-vdW and RPBE are single points on those structures. optB88-vdW is close kin to rev-vdW-DF2, so their agreement shows little. RPBE has no dispersion, so it binds large fragments too weakly, to the slab and to each other. A star marks what is adsorbed. Energies are electronic, with no zero-point energy unless they say so. PET-MAD ran with D3 dispersion. The slab is Ni48Si24, with its lowest 32 atoms held, in a cell of 1.05 nm² by 25 Å, with a dipole correction. Its k-mesh is 2×2 shifted for structures and 3×3 for energies, which are extrapolated from a Gaussian smearing of 0.2 eV. Each energy had a search for lower electronic states. rev-vdW-DF2's also tested for a magnet, and the other methods have spin only where it found one. In a bond or a structure the slab's atoms are marked (s) and the layer's (l), and z is from the slab's highest atom under the layer alone. Atoms count as bonded within 1.22 times the sum of their covalent radii plus 0.1 Å, and hollows of different stacking aren't told apart. Wavenumbers are with the slab held still, so by the reduced mass the stretch of a bond to one of its atoms is too low, by up to about half where that atom is much the lighter. The layer is held still too, so the stretch of a heavy atom's bond to one of its light atoms can be several times too low. The layer's copies are spectators, and whatever the equation names is added to them. Every structure has that same count, which stay whole on the slab but are arranged anew, and its energy is taken against the layer alone, as its own search arranged it, which needn't be the lowest way. What is added can squeeze the spectators into the rest of a small cell, which can cost more than on a wide face at this coverage. Only a metal atom that is added, bare or in a complex, may bond to spectators, and not if one of its ligands is their like. Any other bond to one counts as another species, and so as another step. Whether such a layer would form, or last at a process's temperature, isn't tested here. Each reactant and product is at its lowest found, in a cell of its own with the whole layer.", "the_layer_alone_in_rev-vdW-DF2": {"copies_by_their_bonds": {"Si to 2 Ni": 5, "Si to 3 Ni": 2, "Si to 3 Ni and 1 Si": 1, "Si to 4 Ni and 3 Si": 1}, "contacts_of_bonding_length_between_copies": {"Cl–Si": 1, "Si–Si": 6}}, "search": "The learned potential PET-MAD began 18 scans and 40 guesses with the bonds half made, tried tops in 64 further arrangements of the spectators, and refined the lowest. DFT tried 1 of its lowest paths, and a lower one may exist. Moves between sites, of the spectators too, are taken to be faster than the step.", "known_errors": ["Against 15 barriers of small molecules on Ru, Rh, Ir and NiAl, derived from measurements (three are those of functionals that match molecular beams, one of them RPBE), the mean absolute error was 0.41 eV (46% of the mean size) in rev-vdW-DF2, 0.50 (55%) in r²SCAN+rVV10, 0.35 (39%) in optB88-vdW and 0.16 (18%) in RPBE. On average rev-vdW-DF2 put the 7 from the gas 0.56 eV (77%) too low, the 5 splittings on the surface 0.29 eV (31%) too low and the 3 recombinations 0.28 eV (22%) too high. In rev-vdW-DF2, 29 differences between them of over 0.2 eV (0.87 on average) were 58% off, and 86% had the right sign. So rev-vdW-DF2 missed our pass mark (0.2 eV and 25%, with differences under 50% off and 85% right in sign). RPBE met it. Trends between faces are barely tested. No measured case had a halogen, a precursor or a large ligand, or was on Mo or a silicide.", "That check is of clean faces. Among spectators only two values were checked, water's binding among O on Ru and CO's barrier to burning among O on Rh (with 0.44 of a layer, against the measured 0.5), and the mean absolute error was 0.18 eV (20% of the mean size) in rev-vdW-DF2, 0.33 (37%) in r²SCAN+rVV10, 0.18 (21%) in optB88-vdW and 0.27 (30%) in RPBE. These are too few for a pass.", "A lower arrangement may exist. A fragment that is no step's reactant has seldom had such a start.", "Of 161 random states and tops on covered faces, a search twice as long from another seed found one lower by over 0.1 eV for 29 (18%), by 1.12 eV at most, and only a higher one for 25. It found one for 1 of the 2 that had none.", "In 14 random cases with no spin in the narrower cells, VASP's r²SCAN+rVV10 gave the saddles' heights over their two ends within 0.008 eV of this program's on average (1.0% of their mean size), and 0.04 eV at worst."], "outcome": "The top is a saddle that was converged on DFT's forces, with a negative curvature along its mode. DFT relaxations from its two sides gave the structures before and after it. Those could stop at 0.05 eV/Å, so either may be a shelf and no true minimum.", "top_above_the_reactants_eV": {"covered": {"rev-vdW-DF2": 1.42, "r²SCAN+rVV10": 1.62, "optB88-vdW": 1.54, "RPBE": 2.43, "range": "1.01 eV, 58% of their mean size (0.20 eV without RPBE)"}, "clean": {"rev-vdW-DF2": 1.39, "r²SCAN+rVV10": 1.46, "optB88-vdW": 1.32, "RPBE": 1.3}}, "top_above_the_products_eV": {"covered": {"rev-vdW-DF2": 1.69, "r²SCAN+rVV10": 1.59, "optB88-vdW": 1.75, "RPBE": 2.15, "range": "0.56 eV, 31% of their mean size (0.16 eV without RPBE)"}, "clean": {"rev-vdW-DF2": 1.31, "r²SCAN+rVV10": 1.48, "optB88-vdW": 1.21, "RPBE": 1.25}}, "reaction_energy_eV": {"covered": {"rev-vdW-DF2": -0.27, "r²SCAN+rVV10": 0.03, "optB88-vdW": -0.21, "RPBE": 0.28, "range": "0.55 eV, 278% of their mean size (0.30 eV without RPBE)", "signs": "differ, but only by RPBE's"}, "clean": {"rev-vdW-DF2": 0.07, "r²SCAN+rVV10": -0.02, "optB88-vdW": 0.11, "RPBE": 0.05}}, "rise_of_the_top_from_the_clean_face_eV": {"rev-vdW-DF2": 3.5, "r²SCAN+rVV10": 3.73, "optB88-vdW": 3.41, "RPBE": 3.86, "range": "0.45 eV, 12% of their mean size (0.32 eV without RPBE)", "signs": "agree"}, "rates": {"about": "By transition-state theory, at kT/h over the highest in free energy of the top and the two sides, with no tunnelling, diffusion or count of equivalent paths. Where two fragments meet, a constant is per site, and is to be multiplied by both coverages. The adsorbate's atoms vibrate harmonically on a rigid slab, with imaginary modes and those under 50 cm⁻¹ raised to that, which understates the entropy of what is loosely bound. They leave out the layer's own vibrations and the entropy of its arrangements.", "°C": [200, 300, 400], "forward": {"rev-vdW-DF2_zero_point_change_to_the_top_eV": -0.03, "rev-vdW-DF2_prefactor_over_the_top_at_300_°C_per_s": "9.9e+10", "log10_rate_constant_per_s": {"rev-vdW-DF2": [-3.8, -1.2, 0.6], "r²SCAN+rVV10": [-5.9, -2.9, -0.8], "optB88-vdW": [-5.0, -2.2, -0.3], "RPBE": [-14.5, -10.1, -6.9], "range": [10.7, 8.9, 7.5], "range_without_RPBE": [2.1, 1.7, 1.4]}}, "backward": {"rev-vdW-DF2_zero_point_change_to_the_top_eV": 0.0, "rev-vdW-DF2_prefactor_over_the_top_at_300_°C_per_s": "6.0e+10", "log10_rate_constant_per_s": {"rev-vdW-DF2": [-7.3, -4.1, -1.9], "r²SCAN+rVV10": [-6.2, -3.2, -1.2], "optB88-vdW": [-7.8, -4.6, -2.3], "RPBE": [-12.2, -8.2, -5.4], "range": [6.0, 5.0, 4.2], "range_without_RPBE": [1.6, 1.4, 1.1]}}}, "in_rev-vdW-DF2": {"apart": {"CH2C(CH2)NC*": "it lies clear of the slab", "CH2CCH2*": "it lies clear of the slab", "CN*": "C to 1 Ni; N to 1 Ni"}, "along_the_path": {"before": {"eV_against_the_top_on_the_structures_mesh": -1.1, "parting_N2–C3_Å": 1.38, "bonded": "C to 2 Ni"}, "top": {"eV_against_the_top_on_the_structures_mesh": 0.0, "parting_N2–C3_Å": 1.84, "bonded": "C to 2 Ni"}, "after": {"eV_against_the_top_on_the_structures_mesh": -1.41, "parting_N2–C3_Å": 3.88, "bonded": "C to 1 Ni; N to 1 Ni"}}, "at_the_top": {"bonds_to_the_slab_Å": {"C1–Ni(s)": [1.89, 2.14]}, "own_bonds_Å": {"C1–N2": 1.2, "N2–C3": 1.84, "C3–C4": 1.36, "C4–H5": 1.09, "C4–H6": 1.09, "C3–C7": 1.33, "C7–H8": 1.09, "C7–H9": 1.09}, "bader_charge_e": -0.26, "bader_charges_e": {"C1": 0.54, "N2": -1.08, "C3": -0.04, "C4": 0.01, "H5": 0.07, "H6": 0.07, "C7": 0.05, "H8": 0.06, "H9": 0.08}, "work_function_eV": {"the_layer_alone": 5.38, "with_it": 5.07}, "moment_of_the_cell_μB": 0.3, "wavenumbers_cm-1": "514i 82 95 137 144 213 229 282 306 381 394 432 458 697 767 863 969 996 1057 1374 1415 1735 1831 3049 3069 3147 3164", "to_the_nearest_spectators_Å": ["H9–Cl(l) 2.82", "N2–Cl(l) 2.86", "C1–Si(l) 2.93"], "structure_Å": "C1 0.00 0.00 1.35; N2 -0.48 0.22 2.44; C3 -0.48 -0.32 4.19; C4 0.24 -1.46 4.36; H5 1.30 -1.51 4.11; H6 -0.26 -2.39 4.61; C7 -1.28 0.53 4.82; H8 -1.34 0.50 5.91; H9 -1.86 1.28 4.29; Ni(s) 1.06 -0.83 0.04; Ni(s) -1.11 1.25 0.02; Cl(l) -3.99 1.41 2.44; Cl(l) -2.19 -2.05 2.14; Si(l) 2.92 -0.18 1.21"}}, "notes": ["CH2C(CH2)NC* is bound differently on the clean face (C to 1 Ni (×4)), so the two faces' values are of unlike states.", "CH2CCH2* is bound differently on the clean face (C to 1 Ni (×2); C to 2 Ni), so the two faces' values are of unlike states."], "run_times": ["a search for a fragment's layers with the learned potential PET-MAD (100 atoms): 3,895 s on 16 vCPUs (AMD EPYC).", "anneals by molecular dynamics, and relaxations with a learned potential, and not DFT (90 atoms): 187 s on one shared H100.", "relaxations with a learned potential, and not DFT (90 atoms): 1 s on one shared H100.", "rev-vdW-DF2 relaxation of a slab in our DFT code, 5 runs (90 atoms): 80 to 244 s each on 16 vCPUs (AMD EPYC, Intel Xeon).", "rev-vdW-DF2 single point on a slab in our DFT code, with a search for lower electronic states, 3 runs (90 to 99 atoms): 52 to 2,128 s each on 16 vCPUs (AMD EPYC, Intel Xeon).", "a search for a fragment's poses with the learned potential PET-MAD (81 atoms): 536 s on 16 vCPUs (AMD EPYC).", "a search for a step's saddles with the learned potential PET-MAD, 2 runs (81 to 99 atoms): 699 to 928 s each on 16 vCPUs (AMD EPYC).", "a search for a fragment's poses among spectators with the learned potential PET-MAD (99 atoms): 431 s on 16 vCPUs (AMD EPYC).", "rev-vdW-DF2 search for a saddle and its ends in our DFT code, with the learned potential PET-MAD choosing the steps (99 atoms): 1,425 s on 16 vCPUs (Intel Xeon).", "r²SCAN+rVV10 single point on a slab in our DFT code, with a search for lower electronic states, 2 runs (90 to 99 atoms): 219 to 1,934 s each on 16 vCPUs (AMD EPYC, Intel Xeon).", "optB88-vdW single point on a slab in our DFT code, with a search for lower electronic states, 2 runs (90 to 99 atoms): 81 to 1,224 s each on 16 vCPUs (AMD EPYC, Intel Xeon).", "RPBE single point on a slab in our DFT code, with a search for lower electronic states, 2 runs (90 to 99 atoms): 50 to 891 s each on 16 vCPUs (AMD EPYC, Intel Xeon).", "rev-vdW-DF2 force constants of an adsorbate by finite differences in our DFT code, 2 runs (99 atoms): 472 to 835 s each on 16 vCPUs (Intel Xeon)."]}